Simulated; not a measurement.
{"material": "amorphous Zn₇₀Ga₃₀ oxide", "family": "amorphous oxide semiconductors", "design": {"base": "Zn", "second": "Ga", "second_percent": 30, "third": null, "third_percent": 0, "fourth": null, "fourth_percent": 0}, "nominal_atomic_percent": {"Ga": 13.95, "O": 53.49, "Zn": 32.56}, "method": "One cell of this glass, which learned potentials quenched from the melt and DFT then relaxed. One cell's values scatter about the glass's. Springs kept the hot anions from pairing. So fast a quench leaves more disorder than a real glass has, and the composition may really crystallise or unmix. VASP then calculated the cells in r²SCAN+rVV10 at one k-point, without spin. A cell counts as relaxed if no force is over 0.15 eV/Å. A learned potential proposes how the ions follow a strain or a field, and directions in which it slides are pinned. That can leave one cell's modulus a fifth too high. The moduli are Voigt's averages, an upper bound. Neighbours are counted within 1.32 times the cation's usual distance to its three nearest anions, and their means are over the cations. The mean bond length averages each kind of bond's median. The formation energy is from the elements' crystals and molecules, whose runs had their own cutoff and k-meshes, with no correction. The electrons' responses are plain r²SCAN's. ε∞ is from our DFT code, by perturbation theory on a 3×3×3 mesh, with the cells as VASP had relaxed them. The ions' part of κ is VASP's, with Born charges from a finite field at one k-point. The spectrum is VASP's, of independent electrons on a 3×3×3 mesh, with the empty bands raised by HSE06's shift. Tauc's line is fitted where α is 30,000 to 200,000 per cm, and no gap is given where it ends well below the cells' lowest transitions. The index is at 633 nm, from our DFT code's ε∞, with that spectrum's dispersion.", "check_against_measurements": {"summary": "Against measurements on dense films and bulk glasses of oxides and oxynitrides, this method's mean error, and its root-mean-square error in a change, were: density 1% low and 5% (45 cases); Young's modulus 18% low and 21% (29 cases); index 1% high and 3% (34 cases); dielectric constant κ 3% low and 37% (76 cases); Tauc gap 13% low and 23% (31 cases, and 1 with no value). Over amorphous materials of all sorts, they were 1% high and 2% for 50 bond lengths, and 1% high and 13% for 53 coordination numbers. No formation energy or thermal conductivity was compared. Those cases had ε∞ from VASP's finite field at one k-point, so the index and κ with our DFT code's ε∞ haven't been compared with measurements.", "properties": {"density": {"bar": "met", "least_change_taken_as_resolved": "12%"}, "Young's modulus": {"bar": "missed, with an error in a change of 21% (23% among films), against a bar of 11% and 64% for predicting no change", "least_change_taken_as_resolved": "26%"}, "refractive index": {"bar": "missed, with an error in a change of 4.1% among films, against a bar of 3.5% and 19% for predicting no change", "least_change_taken_as_resolved": "7%"}, "dielectric constant κ": {"bar": "missed, with an error in a change of 37% (45% among films), against a bar of 15% and 90% for predicting no change", "least_change_taken_as_resolved": "57%"}, "mean bond length": {"bar": "missed, with an error in a change of 2.7% among films, against a bar of 2% and 22% for predicting no change", "least_change_taken_as_resolved": "4%"}, "mean coordination number": {"bar": "missed, with an error in a change of 13% (15% among films), against a bar of 10% and 69% for predicting no change", "least_change_taken_as_resolved": "17%"}}}, "atoms_in_the_cell": {"Ga": 14, "O": 54, "Zn": 33}, "density_g_per_cm3": 5.38, "youngs_modulus_gpa": 98.075, "mean_coordination": 4.298, "mean_bond_length_angstrom": 1.955, "formation_energy_ev_per_atom": -1.702, "static_dielectric_constant": 13.547, "refractive_index": 2.029, "bulk_modulus_gpa": 93.283, "shear_modulus_gpa": 37.016, "electronic_dielectric_constant": 3.928, "hse06_gap_between_levels_at_gamma_ev": 2.773, "failures": [], "structure_from_the_learned_potential": {"cubic_cell_side_angstrom": 10.761, "positions_angstrom": {"Ga": [[2.665, 0.201, 5.223], [3.342, 7.493, 1.58], [0.787, 6.139, 3.291], [5.867, 5.415, 5.878], [3.792, 7.977, 4.315], [5.737, 2.153, 9.026], [3.924, 5.036, 2.59], [6.791, 7.709, 3.82], [1.916, 8.533, 9.489], [9.818, 3.815, 1.589], [10.136, 9.377, 7.578], [0.241, 0.363, 10.272], [2.078, 5.797, 8.502], [7.682, 2.003, 3.909]], "O": [[10.609, 7.851, 3.1], [9.394, 3.491, 10.617], [6.636, 6.142, 7.389], [5.493, 8.949, 4.162], [1.513, 4.47, 9.836], [2.898, 8.897, 2.743], [8.911, 0.686, 3.458], [9.159, 0.42, 10.259], [8.982, 7.645, 10.699], [7.292, 0.85, 5.657], [9.452, 5.276, 8.11], [2.271, 5.774, 1.982], [0.461, 9.67, 9.08], [5.753, 8.809, 7.085], [4.361, 6.563, 5.705], [10.672, 7.894, 6.617], [10.211, 5.544, 4.659], [10.12, 2.905, 7.214], [4.882, 4.335, 1.222], [0.971, 1.757, 9.374], [3.185, 9.93, 9.726], [2.972, 2.197, 1.302], [7.456, 7.452, 2.18], [4.606, 7.434, 0.239], [2.932, 9.176, 5.498], [5.972, 1.929, 3.172], [10.438, 5.58, 1.755], [3.902, 2.514, 9.007], [4.622, 0.053, 1.543], [6.586, 9.233, 10.461], [3.972, 5.48, 8.639], [8.146, 3.75, 2.414], [4.506, 6.741, 2.979], [2.705, 7.648, 7.975], [5.459, 0.544, 8.163], [0.222, 2.872, 2.584], [0.752, 10.735, 1.278], [6.817, 5.483, 10.343], [8.538, 8.702, 8.228], [2.331, 0.995, 6.842], [4.43, 0.723, 4.973], [7.319, 2.906, 8.394], [1.796, 7.943, 0.536], [6.929, 5.979, 4.508], [2.0, 6.73, 4.581], [8.148, 8.461, 5.043], [7.956, 3.347, 5.129], [10.099, 0.048, 6.483], [3.371, 3.867, 3.925], [5.004, 3.81, 6.162], [6.37, 2.281, 0.028], [0.762, 6.877, 9.293], [1.803, 0.842, 3.71], [1.843, 4.73, 6.951]], "Zn": [[0.995, 8.954, 2.05], [5.305, 10.677, 3.321], [4.863, 2.599, 4.684], [2.382, 2.8, 10.345], [4.824, 5.524, 10.338], [1.026, 5.972, 0.32], [3.689, 3.792, 7.592], [0.549, 1.438, 7.277], [10.477, 4.704, 6.466], [4.584, 7.277, 7.567], [4.958, 2.07, 1.37], [8.535, 9.426, 10.273], [2.076, 2.756, 2.95], [7.461, 7.823, 6.811], [7.588, 4.906, 8.615], [2.711, 0.231, 1.898], [6.301, 9.63, 8.681], [4.696, 9.52, 0.118], [5.71, 10.59, 6.188], [10.678, 0.973, 2.879], [9.847, 7.538, 4.935], [8.246, 2.311, 6.746], [3.367, 0.546, 8.405], [9.287, 7.23, 1.762], [9.596, 6.942, 9.014], [8.226, 2.05, 10.16], [8.733, 10.397, 5.124], [8.447, 4.85, 4.066], [6.788, 7.333, 0.36], [6.882, 4.136, 1.001], [1.752, 7.911, 6.262], [2.911, 5.206, 5.388], [10.544, 3.689, 9.055]]}}, "structure_relaxed_by_dft": {"cubic_cell_side_angstrom": 10.726, "positions_angstrom": {"Ga": [[2.644, 0.219, 5.217], [3.356, 7.489, 1.575], [0.791, 6.124, 3.284], [5.854, 5.352, 5.879], [3.754, 7.962, 4.338], [5.719, 2.134, 8.988], [3.936, 5.024, 2.602], [6.703, 7.653, 3.779], [1.894, 8.507, 9.465], [9.803, 3.798, 1.586], [10.068, 9.388, 7.538], [0.263, 0.375, 10.236], [2.077, 5.778, 8.484], [7.686, 2.055, 3.793]], "O": [[10.571, 7.831, 3.098], [9.36, 3.5, 10.58], [6.643, 6.101, 7.37], [5.459, 8.943, 4.192], [1.511, 4.468, 9.832], [2.891, 8.88, 2.76], [8.868, 0.677, 3.388], [9.142, 0.437, 10.25], [8.968, 7.627, 10.651], [7.254, 0.809, 5.644], [9.44, 5.265, 8.078], [2.273, 5.76, 2.004], [0.45, 9.657, 9.025], [5.726, 8.745, 7.081], [4.352, 6.522, 5.702], [10.585, 7.846, 6.643], [10.197, 5.515, 4.641], [10.053, 2.885, 7.18], [4.882, 4.315, 1.228], [0.955, 1.794, 9.338], [3.125, 9.937, 9.725], [2.953, 2.207, 1.329], [7.406, 7.47, 2.139], [4.584, 7.393, 0.197], [2.888, 9.161, 5.531], [5.945, 1.93, 3.139], [10.388, 5.569, 1.752], [3.881, 2.491, 9.007], [4.616, 0.039, 1.513], [6.572, 9.206, 10.404], [3.965, 5.424, 8.592], [8.121, 3.683, 2.425], [4.528, 6.742, 2.983], [2.706, 7.622, 7.966], [5.457, 0.515, 8.141], [0.224, 2.882, 2.628], [0.771, 10.707, 1.271], [6.806, 5.453, 10.307], [8.432, 8.782, 8.175], [2.356, 1.079, 6.822], [4.412, 0.711, 4.937], [7.314, 2.876, 8.361], [1.784, 7.919, 0.552], [6.878, 5.923, 4.464], [1.994, 6.737, 4.593], [8.102, 8.412, 4.988], [7.896, 3.336, 5.11], [10.111, 0.048, 6.378], [3.381, 3.864, 3.953], [5.001, 3.745, 6.198], [6.353, 2.279, 0.029], [0.746, 6.862, 9.266], [1.785, 0.841, 3.696], [1.815, 4.688, 6.935]], "Zn": [[0.999, 8.94, 2.07], [5.298, 10.651, 3.291], [4.903, 2.573, 4.7], [2.378, 2.8, 10.335], [4.804, 5.458, 10.292], [1.005, 5.972, 0.329], [3.604, 3.711, 7.552], [0.553, 1.456, 7.233], [10.438, 4.672, 6.439], [4.589, 7.231, 7.585], [4.935, 2.066, 1.359], [8.515, 9.422, 10.349], [2.079, 2.76, 2.995], [7.428, 7.776, 6.751], [7.59, 4.862, 8.589], [2.718, 0.237, 1.876], [6.5, 9.649, 8.575], [4.705, 9.514, 0.036], [5.665, 10.481, 6.132], [10.653, 0.966, 2.876], [9.809, 7.514, 4.925], [8.199, 2.25, 6.695], [3.372, 0.536, 8.373], [9.232, 7.208, 1.764], [9.559, 6.932, 8.969], [8.2, 2.052, 10.107], [8.679, 10.351, 5.055], [8.432, 4.841, 4.072], [6.742, 7.312, 0.314], [6.873, 4.11, 0.995], [1.707, 7.886, 6.279], [2.893, 5.196, 5.388], [10.519, 3.672, 9.021]]}}, "run_times": ["r²SCAN response to a field in our DFT code, 4 runs (99 to 101 atoms): 24 to 27 s each on one H100."]}